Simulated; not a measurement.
{"formula": "LaV2Al20", "space_group": "Fd-3m", "property": "sound speeds, the Debye temperature, and rough estimates of the thermal conductivity", "method": {"name": "Christoffel's equation for sound, starting from the crystal as relaxed in r²SCAN+D4", "program": "dft", "run_in": "r²SCAN+D4", "by_quantity": ["Debye temperature, longitudinal speed of sound, transverse speed of sound: r²SCAN+D4, from the elastic constants"], "in_general": "The elastic constants, from strained cells in the ground state's own method, give the speeds and the Debye temperature. Cahill's model gives the conductivity of a glass, and Slack's formula a rough one for the crystal, with no scattering calculated and the anharmonicity guessed from Poisson's ratio. In our test on 51 measured crystals, with r²SCAN's elastic constants, Slack's was typically off by a factor of 2.6, either way. The ground state's own program gives the stresses. Our own scripts fit the elastic constants to them, and apply the published formulas."}, "values": {"longitudinal_sound_speed_of_a_polycrystal_in_km/s": 7.47, "shear_sound_speed_of_a_polycrystal_in_km/s": 4.45, "Debye_mean_of_the_sound_speeds_in_km/s": 4.93, "highest_sound_speed_in_any_direction_in_km/s": 7.6, "lowest_sound_speed_in_any_direction_in_km/s": 4.21, "acoustic_impedance_of_a_polycrystal_in_MRayl": 25.7, "Debye_temperature_from_the_elastic_constants_in_K": 578, "least_lattice_thermal_conductivity_at_300_K_by_Cahill's_model_in_W/(m_K)": 1.15, "lattice_thermal_conductivity_at_300_K_by_Slack's_formula_in_W/(m_K)": null}, "structure": {"origin_choice": 2, "cell": {"a": 14.437}, "sites": [["La", "8a", 0.125, 0.125, 0.125], ["V", "16d", 0.5, 0.5, 0.5], ["Al", "16c", 0, 0, 0], ["Al", "48f", 0.4875, 0.125, 0.125], ["Al", "96g", 0.0584, 0.0584, 0.3268]], "relaxed_in": "r²SCAN+D4", "starting_structure": "a measured one from the Crystallography Open Database"}, "notes_on_the_results": {"notes": ["Sound, from the elastic constants by the DFT code's r²SCAN+D4: in a polycrystal 7.47 km/s lengthwise and 4.45 in shear, from a bulk modulus of 101 GPa, a shear modulus of 68.4 GPa and a density of 3.45 g/cm³. Its acoustic impedance is 25.7 MRayl.", "The three waves' speeds in km/s are 7.27, 4.63 and 4.63 along a. Over all directions they range from 4.21 to 7.60.", "Debye temperature: 578 K, from a mean speed of 4.93 km/s, which is over the single crystal's directions and weights the slowest waves most.", "Cahill's model gives 1.15 W/(m K) at 300 K for the conductivity that its lattice would have as a glass, which is roughly the least that it could have.", "In r²SCAN+D4 it is a metal, whose electrons carry and scatter heat, so Slack's estimate is left out.", "A scan of these strained cells with the program dftd4 found no sharp step in D4."]}, "run_times": {"this_calculation": ["r²SCAN+D4 relaxation in a fixed cell for the elastic constants, 3 runs (46 atoms, 7×7×7 k-mesh): from 21 s (2 steps) to 2.5 min (4 steps) on 16 vCPUs (AMD EPYC), summing to 5.0 min.", "dftd4, D4 dispersion coefficients under strain (46 atoms): 1 s on 4 vCPUs (AMD EPYC).", "Together these used 80 vCPU-minutes."]}}